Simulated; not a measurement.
{"formula": "BaPbSn", "space_group": "P3m1", "property": "relaxed structure and formation energy", "method": {"name": "r²SCAN", "program": "dft", "known_error": "On alloys and other crystals with few anions or none in our tests, it missed measured formation enthalpies by 0.05 eV per atom and volumes by 1.5% on average. Its competing phases and elements may have used any of our builds. Put on one zero, their energies agreed within 0.13 meV per atom in nine of ten, but about one magnetic run in fifty ended in another state."}, "notes": ["A learned potential took the relaxation's first steps, and DFT finished it. No distortion of lower symmetry was looked for, except any that an order of spins or orbitals brings, so the crystal may be unstable against one.", "The hull is built from a list of measured and predicted phases of these elements, in the same method. Most of those were relaxed by a learned potential and then loosely by DFT, which in a few left the potential's cell as it was.", "Without spin–orbit coupling, which lowers free atoms of Tl, Pb, Bi and Po, the cohesive energy is too high.", "The formation energy is relative to bcc Ba, fcc Pb and grey Sn.", "Our list of phases has no other structure of this formula, so none was compared.", "Without spin–orbit coupling, the gap in r²SCAN of a compound of Pb, Bi or Po can be far wider than the real one, as it is in PbTe and Bi₂Te₃.", "With spin–orbit coupling a gap in r²SCAN is usually too narrow, so it needn't be nearer the real one than the gap without."], "caution": "Some of these results are doubtful; see the notes after them.", "values": {"formation_energy_eV_per_atom": -0.665, "energy_above_hull_meV_per_atom": 7, "cohesive_energy_eV_per_atom": 3.37, "band_gap_eV": 0.15, "gap_is_direct": false, "least_direct_gap_eV": 0.2, "density_g_per_cm3": 6.92, "volume_Å3_per_atom": 37.08, "magnetic_order": "none", "formation_energy_with_spin_orbit_eV_per_atom": -0.673, "band_gap_with_spin_orbit_eV": 0.0, "states_at_fermi_level_with_spin_orbit_per_eV_per_atom": 0.017, "dimensions_of_bonding": 3, "is_polar": true, "nearest_neighbours_Å": {"Pb–Sn": 3.04, "Ba–Sn": 3.5}, "neighbours": {"Ba": "3 Sn at 3.50 Å and 3 Pb at 3.55 Å", "Pb": "3 Sn at 3.04 Å and 3 Ba at 3.55 Å", "Sn": "3 Pb at 3.04 Å and 3 Ba at 3.50 Å"}, "lowest_mixture_of_other_formulas": [{"formula": "BaPb2", "space_group": "P-3m1", "share_of_atoms": 0.5, "formation_energy_eV_per_atom": -0.648, "structure_is_by_analogy": true}, {"formula": "BaSn2", "space_group": "P-3m1", "share_of_atoms": 0.5, "formation_energy_eV_per_atom": -0.696, "structure_is_from": "the Materials Project"}], "energy_above_that_mixture_meV_per_atom": 7}, "structure": {"cell": {"a": 4.82, "c": 5.527}, "sites": [["Ba", "1a", 0, 0, 0], ["Pb", "1b", "1/3", "2/3", 0.3974], ["Sn", "1c", "2/3", "1/3", 0.6171]], "relaxed_in": "r²SCAN", "before_relaxation": {"source": "a calculated one from the Alexandria database", "space_group": "P3m1", "cell": {"a": 4.874, "c": 5.498}, "sites": [["Ba", "1a", 0, 0, 0], ["Pb", "1b", "1/3", "2/3", 0.3988], ["Sn", "1c", "2/3", "1/3", 0.6212]]}}, "notes_on_the_results": {"notes": ["The values with spin–orbit coupling rest on a further run, with no atom moved. All the others leave it out. The states at the Fermi level that it has with the coupling are averaged over about 0.1 eV, and the mesh of k-points doesn't resolve so few. The states vary steeply with energy near the Fermi level, so their average can be far from the density at that level itself.", "With a gap as narrow as this crystal's, r²SCAN can put the wrong valley lowest, as it does in Ge.", "The relaxed crystal is itself among the listed phases, one from Alexandria.", "No moments survive from a start with parallel spins.", "The band gap is indirect, from a point near k = (0.15, 0, 0.28) to a point near k = (0.07, 0.07, 0.5). At their nearest, the two edges' k-points lie 0.27 Å⁻¹ apart. The least direct gap lies at a point near k = (0.15, 0, 0.28). Here k is in the reciprocal axes of the conventional cell.", "With spin–orbit coupling any gap is at most 0.04 eV."]}, "run_times": {"relaxation_and_ground_state": ["The learned potential PET-MAD, first guess at the structure, which DFT may not use (3 atoms): 15 s on 4 vCPUs (AMD EPYC).", "r²SCAN single point, 4 runs (3 atoms, 5×5×5 k-mesh): from 6 s (spin-polarised, light settings) to 11 s (spin-polarised) on 4 vCPUs, summing to 33 s.", "r²SCAN relaxation, 2 runs (3 atoms): 19 s (180 k-points, 7 steps) and 32 s (448 k-points, 5 steps) on 4 vCPUs (Intel Xeon).", "r²SCAN single point with band energies, 6 runs (3 atoms, 243 k-points): from 8 s (bands at 15 k-points) to 16 s (bands at 132 k-points) on 4 vCPUs (Intel Xeon), summing to 72 s.", "r²SCAN+SOC single point with band energies (3 atoms, 5×5×5 k-mesh, bands at 10 k-points): 13 s on 4 vCPUs (Intel Xeon).", "r²SCAN+SOC single point with density of states (3 atoms, 1,617 k-points): 51 s on 16 vCPUs (Intel Xeon).", "Together these used 26 vCPU-minutes."]}}